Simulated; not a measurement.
{"formula": "SrCa3Br8", "space_group": "R-3m", "property": "effective masses", "method": {"name": "r²SCAN+rVV10 without spin–orbit coupling or phonons, as the bare bands' conductivity masses, averaged over each edge's carriers at 300 K", "program": "The DFT code and BoltzTraP2 26.3.1", "known_error": "In our tests against HSE06 with spin–orbit coupling, r²SCAN's mean masses were 8% off for the electrons of 12 semiconductors and 13% off for the holes of nine, which were mostly too light."}, "notes": ["A carrier's mass is the harmonic mean over directions.", "The distance to the next band is the least at one k-point, among the states within 0.1 eV of the edge.", "The remaining notes are on the crystal's structure and ground state.", "The gap of a halide in r²SCAN+rVV10 is typically 25 to 35% too narrow, by our tests."], "structure": {"cell": {"a": 8.642, "c": 18.519}, "sites": [["Sr", "3a", 0, 0, 0], ["Ca", "9e", 0.5, 0, 0], ["Br", "6c", 0, 0, 0.2502], ["Br", "18h", 0.1599, 0.8401, 0.583]], "relaxed_in": "r²SCAN+rVV10", "starting_structure": "a calculated one from the Alexandria database"}, "values": {"electron_mass_mₑ": 0.84, "electron_masses_by_direction_mₑ": {"in the ab plane": 0.76, "along c": 1.1}, "electron_density_of_states_mass_mₑ": 1.4, "effective_density_of_conduction_states_at_300_K_per_cm3": 4e+19, "conduction_bottom_at": "Γ", "distance_to_the_next_conduction_band_eV": 0.0, "hole_mass_mₑ": 1.2, "hole_masses_by_direction_mₑ": {"in the ab plane": 2.2, "along c": 0.62}, "hole_density_of_states_mass_mₑ": 1.4, "effective_density_of_valence_states_at_300_K_per_cm3": 4.1e+19, "valence_top_at": "Γ", "distance_to_the_next_valence_band_eV": 0.35}, "ground_state": {"method": "r²SCAN+rVV10", "program": "dft", "energy_above_hull_meV_per_atom": 20, "magnetic_order": "none"}, "notes_on_the_results": {"notes": ["Two bands meet at the conduction bottom, to within 5 meV."]}, "run_times": {"this_property": ["r²SCAN+rVV10 single point with band energies (12 atoms, 3×3×3 k-mesh, bands at 26 k-points): 24 s on 4 vCPUs (Intel Xeon).", "r²SCAN+rVV10 single point with band energies, 4 runs (12 atoms, 3×3×3 k-mesh): from 11 s (bands at 98 k-points) to 33 s (bands at 320 k-points) on 16 vCPUs (Intel Xeon), summing to 94 s.", "BoltzTraP2, band interpolation and Boltzmann transport (12 atoms, 7 bands, 229 irreducible k-points): 3 s on 4 vCPUs (AMD EPYC).", "Together these used 27 vCPU-minutes."]}}